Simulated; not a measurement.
{"formula": "Ge", "space_group": "Fd-3m", "property": "point defect", "of": {"defect": "Bi on Ge's site"}, "method": {"name": "HSE06 supercell at one k-point, with the atoms relaxed from where r²SCAN left them after a search in PBEsol, and corrected for its size, with r²SCAN's changes of energy in a larger supercell of 128 atoms", "program": "VASP 6.6.1, with our DFT code for the band gap and the permittivities, and pydefect 0.10.1 for the correction", "known_error": "This sort of defect wasn't checked systematically, but donors' levels deeper than 0.1 eV were 0.3 eV from measured ones on average, and anion vacancies' 0.5 eV; those tests had no larger supercell and no relaxation in the hybrid. This method failed a later check on impurities in Ge, which was that check's only host with a gap under 1 eV. It missed 9 of 19 measured levels, and we allowed at most a fifth. With each missed one put at a band edge, it was off by 31% of the gap on average, and a guess of mid-gap by 24%. That leaves out 11 more, which it hadn't settled or hadn't been run for."}, "notes": ["Spin–orbit coupling is left out, and could move a level in the 6p shell of Bi by half an eV or more, though hardly one in its 6s shell.", "A shallow level's depth isn't the hybrid's own, since the model takes its mass and permittivity from the study in r²SCAN."], "caution": "Some of these results are doubtful; see the notes after them.", "structure": {"origin_choice": 2, "cell": {"a": 5.673}, "sites": [["Ge", "8a", 0.125, 0.125, 0.125]], "relaxed_in": "r²SCAN", "starting_structure": "a measured one from the Crystallography Open Database"}, "values": {"host_band_gap_eV": 0.77, "stable_charges": [1, 0], "transition_levels": [{"charges": "+1/0", "above_valence_band_eV": 0.77, "below_conduction_band_eV": 0.0, "kind": "shallow donor"}]}, "measured": ["Measured on Ge (Fd-3m): defect level below the conduction band 12.68 meV (for Bi, donor, substitutional).", "Measured on Ge (Fd-3m): defect level below the conduction band 12 meV (for Bi, donor, ground state A1).", "Measured on Ge (Fd-3m): defect level below the conduction band 0.012 eV (for Bi, donor, impurity concentration below 5e15 cm-3).", "Measured on Ge (Fd-3m): defect level below the conduction band 0.012 eV (for Bi, donor).", "Measured on Ge (Fd-3m): defect level below the conduction band 12.68 meV (for Bi, donor)."], "ground_state": {"method": "r²SCAN", "program": "our DFT code", "energy_above_hull_meV_per_atom": 0, "magnetic_order": "none"}, "notes_on_the_results": {"notes": ["Charges from +1 to −1 were calculated, in a supercell of 54 atoms whose images lie 12.0 Å apart. There, at one mean-value k-point, away from Γ, VASP relaxed twelve defect structures with PBEsol, and then, with r²SCAN, the best at each charge that the defect held. A relaxation stops, often at its first step in the second functional, once it is predicted to gain under 4 meV more in the first or 8 meV in the second, and that gain is counted. One that runs out of steps may have up to 50 meV left. The size correction (after Kumagai and Oba) uses a static permittivity of 17.5. Across a direct gap of only 0.37 eV that permittivity may be too large, and so the correction too small.", "VASP then relaxed the perfect cell and three of the defect's structures in HSE06, on the same lattice. The perfect cell's atoms hardly moved. The valence-band top is the perfect cell's highest level, moved by r²SCAN's step from its k-point to the true top, and the gap of 0.8 eV is HSE06's by our DFT code.", "With r²SCAN, VASP also relaxed the states that are stable or nearly so in a larger supercell, of 128 atoms whose images lie 16.0 Å apart, and corrected them likewise. That changed their energies by −0.03 eV at +1 and +0.06 eV at −1. HSE06 wasn't run in that cell, and its energies at those charges are given the same changes.", "As the Fermi level rises through the gap, the defect's charge goes from +1 to 0. (+1/0) is shallow: no deeper state of its electron was found, and a hydrogen-like model with a calculated band mass of 0.048 free-electron masses binds it by under 0.01 eV. No negative state was found to be stable in the gap (though the crossing (+1/−1) lies only 0.28 eV inside the conduction band).", "Counting from the valence-band top, the study from r²SCAN's energies, in the same gap, has (+1/0) shallow, under 0.01 eV from the conduction-band bottom by a hydrogen-like model.", "At a charge of +1, it has 4 Ge at 2.67 Å, where Ge had 4 Ge at 2.46 Å.", "At a charge of −1 it can rearrange, but the best such structure that was found misses being stable by 0.56 eV where it comes nearest: it has 4 Ge at 2.72 to 3.21 Å, where Ge had 4 Ge at 2.46 Å, and lies 0.7 Å off the site, and one Ge atom has moved 1.4 Å away from the defect's site.", "The defect's own relaxation in HSE06 gained 0.00 eV at +1, 0.01 eV at 0 and 0.02 eV at −1.", "With so narrow a gap in r²SCAN the bands are far from parabolic, so the band mass is rough, and so is a shallow level's depth. Only the nearest neighbours are listed, so longer bonds may be left out.", "The functionals r²SCAN, HSE06 and DD-RSH-CAM agree that this defect can turn positive (a donor level), and that it is stable at a charge of +1 and 0. A level counts here however deep it is, and needn't dope the crystal. The one level that can be compared is (+1/0): r²SCAN, HSE06 and DD-RSH-CAM make it shallow by the same hydrogen-like model, and differ by 1% of the gap. These results aren't independent: each hybrid starts from r²SCAN's structures and spins and tries no other charge, and r²SCAN takes HSE06's band edges.", "Across a series of dopants on Ge's site in this crystal, r²SCAN, HSE06 and DD-RSH-CAM mostly agree on the trend of the levels that all three give as values. Among 17 dopants, 51 pairs of those levels have the same charges and lie at least 5% of the gap apart in some functional, and all three put 48 of these pairs in the same order. That leaves out any level that one of them doesn't settle, on which they may agree less. On whether a dopant can turn positive, negative, both or neither anywhere in the gap, they agree for 21 of the 24 whose stable charges all three give.", "The remaining notes are on the crystal's structure and ground state.", "In r²SCAN, a gap as narrow as this crystal's is often half the real one, or less."]}, "run_times": {"this_property": ["Our DFT code, r²SCAN single point (2 atoms, 6×6×6 k-mesh): 4 s on 4 vCPUs (Intel Xeon).", "Our DFT code, HSE06 single point with band energies (2 atoms, 7×7×7 k-mesh, bands at 3 k-points): 10 s on 16 vCPUs (AMD EPYC).", "Our DFT code, r²SCAN single point with band energies (2 atoms, 7×7×7 k-mesh, bands at 4 k-points): 5 s on 4 vCPUs (Intel Xeon).", "Our DFT code, r²SCAN DFPT Γ-point phonons, permittivity and Born charges with their ground state (2 atoms, 9×9×9 k-mesh, further k-points of its own for the field's response): 20 s on 4 vCPUs (Intel Xeon).", "pydefect, finite-size charge corrections, 15 runs: 2 to 3 s each on 4 vCPUs (AMD EPYC), summing to 38 s.", "Its runs, timed or not, include those on the perfect crystal, and the semilocal search for the defect's structures."]}}